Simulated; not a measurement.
{"formula": "Cs4ThO4", "space_group": "C2/m", "property": "band gap", "method": {"name": "HSE06, without phonons or spin–orbit coupling, but for the values that name the coupling", "program": "dft", "known_error": "In our tests on 150 semiconductors to which it gave 1 to 4 eV, HSE06 missed the measured gap by 0.3 eV on average, and was up to about 1 eV too narrow in ionic ones."}, "notes": ["The change that spin–orbit coupling makes to the gap is from HSE06 made self-consistent with it.", "In our tests on 16 gaps under 4 eV, HSE06 with the coupling was 0.2 eV narrower than measured on average, and it can be 1 eV narrower in an ionic crystal.", "Coordinates of k are in the reciprocal axes of the conventional cell."], "caution": "The crystal's structure or ground state is in some doubt; see the notes after the results.", "values": {"band_gap_eV": 3.13, "gap_type": "indirect", "valence_top_at": "zone-boundary point k = (0, 0, 0.5)", "conduction_bottom_at": "Γ", "least_direct_gap_eV": 3.43, "least_direct_gap_at": "Γ", "band_gap_with_spin_orbit_eV": 3.01, "least_direct_gap_with_spin_orbit_eV": 3.26}, "structure": {"cell": {"a": 13.666, "b": 3.805, "c": 9.997, "beta": 120.59}, "sites": [["Cs", "4i", 0.2028, 0, 0.8019], ["Cs", "4i", 0.3978, 0, 0.6053], ["Th", "2a", 0, 0, 0], ["O", "4i", 0.1553, 0, 0.2449], ["O", "4i", 0.4262, 0, 0.0684]], "relaxed_in": "r²SCAN+rVV10", "starting_structure": "a calculated one from the Alexandria database"}, "ground_state": {"method": "r²SCAN+rVV10", "program": "dft", "energy_above_hull_meV_per_atom": 0, "band_gap_eV": 2.35, "band_gap_with_spin_orbit_eV": 2.24, "magnetic_order": "none"}, "notes_on_the_results": {"notes": ["The remaining notes are on the crystal's structure and ground state.", "The crystal's strongest bonds, judged by their lengths, formed layers before its relaxation, and now form a three-dimensional network."]}, "run_times": {"this_property": ["HSE06 single point with band energies, 2 runs (9 atoms): 8 s (24 k-points, bands at 1 k-point) and 10 s (54 k-points, bands at 5 k-points) on 16 vCPUs (AMD EPYC).", "HSE06+SOC single point with band energies (9 atoms, 24 k-points, bands at 1 k-point): 43 s on 16 vCPUs (AMD EPYC).", "Together these used 16 vCPU-minutes."]}}